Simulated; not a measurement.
{"formula": "CsSbSe2", "space_group": "P2_1/c", "property": "surface energy and band edges", "of": {"face": "(1 0 0)", "termination": "CsSe, with Se at 1.14 Å beneath it as cut"}, "method": {"name": "r²SCAN+rVV10 on a slab, with HSE06 for the band edges that are marked so", "program": "dft", "known_error": "In our tests on ten faces, ionisation energies were on average 0.4 eV off in HSE06 and 0.8 in r²SCAN, and up to 1.1 and 1.7 too low (MgO), and seven faces' affinities 0.3 and 0.4 eV off on average, and up to 0.9 and 1.2; the surface energy is untested."}, "notes": ["The cut breaks 15.7 Cs–Se (3.65 to 3.85 Å) bonds per nm², for the two new faces together.", "The slab is bare and stoichiometric. A learned potential (PET-OMat) chose its cut and starting positions, from which r²SCAN+rVV10 relaxed it, with its middle held. A reconstruction may have been missed.", "The values leave out spin–orbit coupling.", "The remaining notes are on the crystal's structure and ground state.", "A measured crystal that otherwise matches it is reported with a distortion to a lower symmetry, which the calculated one lacks.", "The gap in r²SCAN+rVV10 is typically 20 to 30% too narrow, by our tests."], "values": {"surface_energy_J_per_m2": 0.23, "ionisation_energy_eV": 4.2, "electron_affinity_eV": 2.67, "ionisation_energy_hse06_eV": 4.44, "electron_affinity_hse06_eV": 2.52, "gap_at_face_eV": 1.54, "tensile_surface_stress_averaged_over_directions_N_per_m": 0.3, "outer_atoms_move_out_from_slab_middle_A": {"Se": 0.13, "Cs": -0.14}}, "structure": {"cell": {"a": 7.571, "b": 10.191, "c": 7.477, "beta": 102.74}, "sites": [["Cs", "4e", 0.1655, 0.0614, 0.2881], ["Sb", "4e", 0.4096, 0.6692, 0.369], ["Se", "4e", 0.1724, 0.7476, 0.5453], ["Se", "4e", 0.3233, 0.07, 0.7964]], "relaxed_in": "r²SCAN+rVV10", "starting_structure": "a calculated one from the Materials Project", "slab": {"atoms": 48, "thickness_A": 22.2, "surface_cell": {"a": 7.48, "b": 10.19, "gamma": 90.0}}}, "ground_state": {"method": "r²SCAN+rVV10", "program": "dft", "energy_above_hull_meV_per_atom": 0, "magnetic_order": "none"}, "notes_on_the_results": {"notes": ["Another cut of this face gives 0.21 J/m²."]}, "run_times": {"this_property": ["The learned potential PET-OMat, first guess at the structure, which DFT may not use (16 atoms): 12 s on 4 vCPUs (AMD EPYC).", "The learned potential PET-OMat, screening and relaxations of candidate slabs, 3 runs (at most 128 atoms): from 73 s (1 face) to 10 min (16 faces) on 16 vCPUs, summing to 13 min.", "r²SCAN+rVV10 relaxation in a fixed cell, 6 runs (cell with vacuum): from 36 s (48 atoms, 6 k-points, 6 steps) to 67 s (32 atoms, 6 k-points, 6 steps) on 16 vCPUs (AMD EPYC), summing to 4.8 min.", "r²SCAN+rVV10 relaxation in a fixed cell, 2 runs (32 atoms, cell with vacuum): 1.8 min (6 k-points, 8 steps) and 1.9 min (9 k-points, 6 steps) on 4 vCPUs (AMD EPYC).", "r²SCAN+rVV10 single point, 7 runs: from 11 s (16 atoms, 3×3×3 k-mesh) to 2.4 min (32 atoms, 6 k-points, cell with vacuum) on 4 vCPUs, summing to 6.6 min.", "r²SCAN+rVV10 single point, 8 runs (cell with vacuum): from 11 s (32 atoms, 2 k-points) to 39 s (48 atoms, 9 k-points) on 16 vCPUs (AMD EPYC), summing to 2.9 min.", "r²SCAN+rVV10 single point with band energies, 4 runs (48 atoms, cell with vacuum): from 55 s (6 k-points, bands at 14 k-points) to 1.9 min (9 k-points, bands at 20 k-points) on 16 vCPUs (AMD EPYC), summing to 5.1 min.", "r²SCAN+rVV10 single point with band energies, 2 runs (16 atoms, bands at 1 k-point): 11 s (12 k-points) and 13 s (20 k-points) on 4 vCPUs (AMD EPYC).", "HSE06 single point with band energies (16 atoms, 20 k-points, bands at 2 k-points): 26 s on 32 vCPUs (AMD EPYC).", "HSE06 single point, 4 runs (32 atoms, cell with vacuum): from 44 s (2 k-points) to 74 s (4 k-points) on 16 vCPUs (AMD EPYC), summing to 4.1 min.", "Together these used 8.8 vCPU-hours.", "These runs were for 4 cuts of its faces together."]}}